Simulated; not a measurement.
{"formula": "BaSi2", "space_group": "P-3m1", "property": "phonon-limited electrical resistivity", "method": {"name": "Harmonic phonons and their coupling to the electrons by linear response in r²SCAN, without spin–orbit coupling, and then the Boltzmann equation, whose result our own script scales to the converged plasma energy", "program": "dft", "known_error": "In our tests it gave 0.35 to 1.6 times the measured resistivities of 37 compounds, and typically 0.85 times."}, "notes": ["The mesh of phonons stands for a supercell 12 Å wide. The electrons' smearing of 0.4 eV, with which the phonons were calculated, can hide a weak charge-density wave. For the sums over the Fermi surface, the phonons and their coupling were interpolated onto a much denser mesh.", "The resistivity that is given without an axis is the inverse of the conductivity's mean over directions, the mean free path is a mean too, and the plasma energy a root mean square.", "In our tests on 20 superconductors, λ in r²SCAN was typically 1.5 times the value inferred from experiment.", "The remaining notes are on the crystal's structure and ground state.", "The measured crystal that matches it was made under high pressure, and may be only metastable at normal pressure.", "A real form can lie above another if it is made at high pressure or temperature. DFT can also misrank two forms, as r²SCAN puts rutile above anatase, and hcp Co above bcc."], "caution": "Some of these results are doubtful; see the notes after them.", "values": {"resistivity_300K_microohm_cm": 32, "resistivity_by_axis_300K_microohm_cm": {"a": 28, "c": 48}, "resistivity_rise_300K_percent_per_K": 0.39, "resistivity_77K_microohm_cm": 4.0, "resistivity_of_8nm_wire_along_best_of_three_axes_300K_microohm_cm": 58, "current_weighted_mean_free_path_300K_nm": 9.3, "drude_lifetime_300K_fs": 13, "electronic_thermal_conductivity_by_wiedemann_franz_300K_W_per_m_K": 23, "plasma_energy_eV": 3.5, "plasma_energy_by_axis_eV": {"a": 3.7, "c": 2.9}, "root_mean_square_fermi_speed_1e6_m_per_s": 0.64, "states_of_both_spins_at_fermi_level_per_eV_per_atom": 0.28, "electron_phonon_coupling_lambda": 0.35, "transport_electron_phonon_coupling": 0.35, "phonon_energy_below_which_half_of_the_transport_coupling_lies_meV": 22, "phonon_energy_below_which_half_of_the_resistivity_at_77K_lies_meV": 12}, "structure": {"cell": {"a": 4.058, "c": 5.37}, "sites": [["Ba", "1a", 0, 0, 0], ["Si", "2d", "1/3", "2/3", 0.4365]], "relaxed_in": "r²SCAN", "starting_structure": "a measured one from the Crystallography Open Database"}, "ground_state": {"method": "r²SCAN", "program": "dft", "energy_above_hull_meV_per_atom": 31, "magnetic_order": "none"}, "notes_on_the_results": {"notes": ["In μΩ cm, the resistivity is 1207 times the transport coupling, λ_tr, over the square of the plasma energy in eV, times 0.92 for how fully 300 K excites the phonons, and times 0.99 for the rest: the current favours the states that scatter least, and the bands change within kT of the Fermi level. The rise with temperature and the value at 77 K are by Ziman's formula, which at 77 K lay 10 to 80% above the full Boltzmann equation in our tests.", "The wire is a square one along a, the best of three directions at right angles, whose walls scatter every electron diffusely. Wires in other directions may differ: in our two tests on cubic metals, they gave up to 7% more in NiAl, and about twice as much in ReO₃.", "The mean free path isn't scaled to the converged plasma energy, and its convergence with the mesh for the Fermi surface wasn't checked. With an eighth of the points on the mesh for the Fermi surface, the resistivity comes out within 1%, and the wire's differs by 6%. The full mesh's density of states is within 3% of the converged one. The phonons' own mesh wasn't refined. At q = (0.5, 0, 0) and q = (0.5, 0, 0.5) in the reciprocal axes of the cell that is given, where a distortion would double the primitive cell, the phonons are merely interpolated, so an instability there could be missed.", "The remaining notes are on the crystal's structure and ground state.", "The crystal lies 31 meV per atom above another structure of this formula, one from the Materials Project in space group Pnma."]}, "run_times": {"this_property": ["r²SCAN single point (3 atoms, 144 k-points): 4 s on 4 vCPUs (AMD EPYC).", "r²SCAN relaxation, 2 runs (3 atoms, 6 steps): 7 s (486 k-points) and 12 s (3,328 k-points) on 4 vCPUs (AMD EPYC).", "r²SCAN DFPT electron–phonon coupling with its ground state, Boltzmann resistivity and Eliashberg equations (3 atoms, 486 k-points, 18-point q-mesh, 9,216-point fine k- and q-mesh): 4.7 min on 16 vCPUs (AMD EPYC).", "Together these used 77 vCPU-minutes."]}}